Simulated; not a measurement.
{"film": "amorphous In–Ga–Zn oxide (In:Ga:Zn = 4:2:3)", "defect": "one added H", "method": "Plane-wave PAW DFT in VASP 6.6.1, with the potentials In_d, Ga_d_GW, Zn, O and H, at 450 eV, in a periodic amorphous cell of about 72 metal atoms, made self-consistent at the one k-point (¼, ¼, ¼). Each run begins with a rough one in PBEsol, which in a charged cell gives a BRMIX warning, as it starts from neutral atoms. Every run is a single point at a structure that r²SCAN relaxed in our DFT code, in a cell that a learned potential had quenched. A defect's structure is a minimum from a search about one site. It needn't be the lowest there, nor its charge the stable one. The cell has one defect for about 100 O, and a uniform background cancels any charge. Its O are matched to the perfect film's by the least movement, which also names any vacant site, and a distance from the defect is from the nearest of that site and its H. r²SCAN and LAK are meta-GGAs, and HSE06 is a screened hybrid. A shift is a core electron's binding energy, as XPS sees it, less its element's mean in the perfect cell. An initial-state shift has no hole, and is that of the depth of r²SCAN's 1s level, for the metals too. A shift with the hole comes from the cost in total energy of taking an electron from one atom's O 1s, In 3d, Ga 2p or Zn 2p shell and out of the cell, while the valence electrons relax, without spin, and the atoms and the other core electrons are held. That cost less the 1s level's depth is set against its mean over eight O, or two atoms of that metal, drawn at random from the perfect cell, and the difference is added to the initial-state shift. A defect's cell is aligned with the perfect one on the levels of the half of the atoms that lie furthest from the defect. The atoms described are any hydroxyl's O, the nearest metal to any H on metal and, where electrons are trapped, the nearby metal or pair of metals whose spheres gain most s electrons in r²SCAN. Beside an H, those must also match the metals that hold the electrons in our DFT code. If that leaves no O or no metal, the most changed one is added, which is that within 4 Å whose 1s level the defect moves most, up or down. In, Ga and Zn count as bonded to O within 2.65, 2.35 and 2.5 Å, and to H within 2.45, 2.2 and 2.25, and H to O within 1.3.", "film's_making": "The film is modelled by 6 cubic, periodic and stoichiometric cells of 168 atoms, with no surface and no hydrogen of their own. A learned potential cooled each from a melt, at 10 K/ps from 1,900 to 700 K, at no pressure. 2 more of this film's cells were dropped for beginning to crystallise. r²SCAN relaxed the cells to zero pressure, though a cube keeps a shear stress of about 1 GPa, and aged them: it put a vacancy (neutral, and +2) or a proton at each O, or a hydride beside each metal atom, relaxed, undid that and relaxed again, and kept any form that was over 0.04 eV lower with no O–O or metal–metal bond. A wider search can still find lower ones. A sputtered or ALD film isn't made so, and its structure may differ.", "known_errors": "An initial-state shift can have the wrong sign beside a defect: in our first 450 or so defects, r²SCAN's hole added 0.4 to 1.0 eV at a hydroxyl, and took 0.3 to 1.0 eV from a metal with trapped electrons, 0.2 ± 0.1 from a hydride's metal and 0.1 ± 0.2 from an O beside a vacancy. Beside a charged defect that was alone, with no free carriers, the shifts would be roughly 0.2 eV higher for each positive charge and lower for each negative one, which can be 100% of them, and that isn't added. The few drawn atoms leave the zero of the shifts with a hole unsure by about 0.04 eV, or 8% of a shift of 0.5 eV. In five defects' cells, a cutoff of 600 eV or four k-points moved r²SCAN's shifts by at most 0.01 eV, or 2% of their mean size. Between gases, such shifts were within about 5% of those of PySCF with all electrons, though each metal had only two or three gases. No larger cell was tried, and no second code has repeated a film.", "lab_check": "Against hydroxyls' measured O 1s shifts in eight crystalline hydroxides and oxyhydroxides, r²SCAN's were 14% (0.16 eV) off on average, mostly too small, which passes our bar of 25%. LAK's and HSE06's were 12% off. In amorphous InGaZnO₄, ZnGa₂O₄ and ZnAl₂O₄, seven separations of O 1s from a metal's line, less the same in that metal's own oxide, were 92% (0.23 eV) off in r²SCAN, which misses that bar, though the sources themselves scatter by 0.1 to 0.3 eV. The shifts of metal–metal bonds in GaSe and InSe had the right sign and were 33% too small, but are too few for a test. No shift at a vacancy or a hydride was checked.", "series": "XPS shifts: added H atoms in amorphous In–Ga–Zn oxide (In:Ga:Zn = 4:2:3)", "cell": {"name": "cell 6, site 152", "atoms_with_no_defect": "In32 Ga16 Zn24 O96", "side_Å": 13.03, "film's_density_g/cm³": 6.04}, "charge": "−1", "hydrogen_is": "a hydroxyl", "atoms_within_4_Å_of_the_defect_or_described_below,_by_their_numbers_in_this_cell,_xyz_in_Å": "H 168: 0.00 0.00 0.00; O 159: -0.17 0.86 0.45; O 88: -0.55 -1.69 0.16; In 3: -1.05 -0.65 1.98; O 91: 1.81 -0.73 -1.56; Zn 70: 0.24 -2.01 -1.54; In 26: -1.88 1.71 -0.73; Zn 49: 1.24 1.17 -2.27; In 14: 2.86 -0.18 0.17; O 110: -0.55 1.70 -2.38; In 18: 1.22 2.59 0.91; O 77: -2.83 0.20 1.05; O 148: 2.33 1.94 -0.84; O 105: 2.52 1.11 1.79; O 118: 0.86 -0.83 3.10; O 152: -3.02 -0.02 -1.74; O 127: -0.45 3.54 0.10; Zn 61: -0.48 -3.42 0.97; O 146: -0.81 -1.76 -3.13; O 90: 3.19 -1.90 1.31; O 75: 0.07 2.87 2.72; Zn 56: -3.82 -1.00 -0.15; O 155: -1.18 -2.67 2.73", "about_this_form": ["Its H is bonded as at charge +1, and metals nearby trap the two further electrons. Except in Ga-rich films with no In, such forms nearly always lie over their site's form at +1 in HSE06, even with the Fermi level at the conduction edge.", "The film doesn't go back once this defect is undone, so its changes include a lasting rearrangement."], "atoms": [{"line": "O 1s of atom 159", "is": "a hydroxyl's O", "neighbours_(and_how_many_O_each_metal_has)": "In at 2.24 Å (5 O), In at 2.26 Å (6 O), In at 2.32 Å (6 O); H at 0.984 Å", "from_the_defect_Å": 0.98, "in_the_perfect_film": "In at 2.16 Å (6 O), In at 2.19 Å (6 O), In at 2.20 Å (6 O), In at 2.39 Å (6 O)", "moved_from_there_Å": 0.53, "initial-state_shift_in_r²SCAN_eV": 0.67, "of_which_the_change_from_the_perfect_film_eV": 1.13, "shift_with_the_hole_eV": {"r²SCAN": 1.15, "LAK": 1.29, "HSE06": 1.14}}, {"line": "In 3d of atom 26", "is": "a metal with a share of the trapped electrons", "neighbours": "O at 2.12, 2.24, 2.30, 2.47 and 2.52 Å; nearest metal In at 3.07 Å", "from_the_defect_Å": 2.64, "in_the_perfect_film": "O at 2.04, 2.18, 2.19, 2.24, 2.26 and 2.30 Å; nearest metal Zn at 3.19 Å", "moved_from_there_Å": 0.63, "s_electrons_gained_in_r²SCAN": 0.16, "initial-state_shift_in_r²SCAN_eV": 0.41, "of_which_the_change_from_the_perfect_film_eV": 0.48, "shift_with_the_hole_eV": {"r²SCAN": -0.2, "LAK": -0.18, "HSE06": -0.27}}], "other_atoms_within_4_Å": {"columns": "the atom (and its neighbours), its distance from the defect in Å, its initial-state shift in r²SCAN, and the change in that from the perfect film, in eV", "rows": ["O 88 (InZn2, was InZn3) 1.78 -0.60 -0.20", "In 3 (6 O) 2.34 -0.32 -0.04", "O 91 (InGaZn2) 2.50 0.76 0.28", "Zn 70 (4 O) 2.54 -0.30 -0.05", "Zn 49 (4 O) 2.84 0.46 0.33", "In 14 (5 O, was 6 O) 2.87 0.56 0.45", "O 110 (In2Zn) 2.98 0.00 0.32", "In 18 (6 O) 3.00 0.03 0.26", "O 77 (In3Zn) 3.03 0.11 0.08", "O 148 (In2GaZn) 3.15 0.57 0.32", "O 105 (In2GaZn) 3.28 0.44 0.38", "O 118 (In2GaZn) 3.32 -0.09 -0.01", "O 152 (InGaZn2) 3.48 0.37 0.31", "O 127 (In2GaZn) 3.57 0.09 -0.10", "Zn 61 (4 O) 3.59 -0.32 -0.04", "O 146 (InGaZn) 3.68 0.10 -0.16", "O 90 (In3) 3.93 0.18 0.20", "O 75 (In2Zn2) 3.95 -0.07 -0.09", "Zn 56 (4 O, was 5 O) 3.96 0.04 0.17", "O 155 (In2Zn) 4.00 -0.62 -0.45"]}, "initial-state_shifts_in_r²SCAN_of_the_cell's_95_O_other_than_a_hydroxyl's": {"mean_change_from_the_perfect_film_of_the_13_within_4_Å_eV": 0.07, "greatest_eV": {"here": 0.92, "at_the_same_sites_in_the_perfect_film": 0.78}, "number_over_+0.8_eV": {"here": 1, "at_the_same_sites_in_the_perfect_film": 0}}, "rough_addition_to_the_shifts_beside_the_defect_if_it_were_alone,_with_no_background_or_free_carriers,_as_a_point_charge_in_the_film's_calculated_static_permittivity_eV": -0.2, "mean_seconds_for_one_hole_on_16_vCPUs,_with_the_last_two_starting_from_r²SCAN's_orbitals": {"the start in PBEsol": 251, "r²SCAN": 440, "LAK": 617, "HSE06": 2564}, "run_times": ["r²SCAN ground state, with core levels and field gradients, in VASP, 2 runs (168 to 169 atoms): 496 to 579 s each on 16 vCPUs (AMD EPYC, Intel Xeon).", "single points with a core hole in r²SCAN, then LAK, then HSE06, in VASP, 2 runs (169 atoms): 3,137 to 4,611 s each on 16 vCPUs (AMD EPYC, Intel Xeon).", "LAK ground state, with core levels and field gradients, in VASP (169 atoms): 839 s on 16 vCPUs (AMD EPYC).", "HSE06 ground state, with core levels and field gradients, in VASP (169 atoms): 3,887 s on 16 vCPUs (AMD EPYC)."]}